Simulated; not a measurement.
{"formula": "LiAc3Co2O9", "space_group": "P-3m1", "property": "magnetic ground state among collinear orders", "method": {"name": "r²SCAN+U (U = 2.3 eV on Co)", "program": "dft", "known_error": "On oxides and halides with a U in our tests, it told rightly whether a magnet has a net moment or is an antiferromagnet in 158 of 184, missed measured ordered moments by 0.3 μB on average, and gave an order to 10 of 11 that really have none."}, "notes": ["The moments are spins alone, and a site's is that within a sphere whose radius is about 0.4 of its atom's shortest bond.", "A label such as O2 counts that element's sites, in the structure's order.", "The values with spin–orbit coupling rest on a further run, with no atom moved and the spins started along c. All the others leave it out.", "In our tests on oxides, the gap in r²SCAN with a U missed measured ones by 0.5 eV on average, and was about as often too wide as too narrow.", "With spin–orbit coupling a gap in r²SCAN+U is usually too narrow, so it needn't be nearer the real one than the gap without."], "caution": "Some of these results are doubtful; see the notes after them.", "structure": {"cell": {"a": 5.49, "c": 6.745}, "sites": [["Li", "1a", 0, 0, 0], ["Co", "2d", "1/3", "2/3", 0.3296], ["Ac", "1b", 0, 0, 0.5], ["Ac", "2d", "1/3", "2/3", 0.8367], ["O", "3f", 0.5, 0, 0.5], ["O", "6i", 0.175, 0.825, 0.1768]], "relaxed_in": "r²SCAN+U (U = 2.3 eV on Co)", "starting_structure": "a calculated one from the Alexandria database"}, "values": {"magnetic_order": "antiferromagnetic", "kind_of_order_is_decided_in_this_method": true, "net_moment_μB_per_formula_unit": 0.0, "site_moments_μB": {"Co": [1.03, -1.03], "O2": [0.03, -0.03]}, "with_spin_orbit": {"sizes_of_spin_moments_μB": {"Co": 1.03}}, "without_it_on_the_same_k_points": {"sizes_of_spin_moments_μB": {"Co": 1.03}}, "list_of_orders": [{"order": "the ground state's order (spins opposed in 1/3 of the Co–Co pairs at 3.92 Å and 2/3 at 5.46 Å)", "energy_meV_per_magnetic_atom": -2.2}, {"order": "spins opposed in 1/3 of the Co–Co pairs at 3.92 Å and 1/3 at 5.46 Å", "energy_meV_per_magnetic_atom": -1.6}, {"order": "spins opposed in 2/3 of the Co–Co pairs at 3.92 Å and 1/3 at 5.46 Å", "energy_meV_per_magnetic_atom": -1.5}, {"order": "spins opposed in 2/3 of the Co–Co pairs at 3.92 Å and 2/3 at 5.46 Å", "energy_meV_per_magnetic_atom": -1.2}, {"order": "spins opposed in all of the Co–Co pairs at 3.92 Å and all at 5.46 Å", "energy_meV_per_magnetic_atom": -0.5}, {"order": "parallel spins", "energy_meV_per_magnetic_atom": 0}]}, "ground_state": {"method": "r²SCAN+U", "program": "dft", "energy_above_hull_meV_per_atom": 0}, "notes_on_the_results": {"notes": ["By their coarse meshes of k-points, the list's energies can be several meV off.", "Spins are opposed in 1/3 of the Co–Co pairs at 3.92 Å and in 2/3 at 5.46 Å. The spins form alternating (011) layers, 3.9 Å apart. The pairs that O bridges at over 140° are Co–O–Co at 3.92 Å (180°), 1/3 opposed.", "This is the lowest state found from 14 collinear starts. The list's distances and energies, per Co, are from rougher runs with fewer k-points, on the structure relaxed from parallel spins. With the full k-points, and relaxed only where that promised a gain, this state lies 2.1 meV per Co below parallel spins. Relaxing this order promised next to no gain, so its structure is the one to which the parallel start relaxed. The list leaves out further states, from −0.5 up.", "The electrons with a U may settle in several states, and this is the lowest that a search found in this cell.", "The ground state's band edges weren't searched for again with spin–orbit coupling, so its gap with that may be too wide."]}}